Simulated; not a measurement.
{"fragment": "CH3C(C)C(C)CH3", "formula": "C6H6", "face": "Ru(0001)", "about": "Part of a network of reactions for the thermal atomic layer deposition of Ru on itself. The slab was cut from the crystal at rev-vdW-DF2's lattice (a = 2.711, c = 4.276 Å), and is 6.4 Å thick, with its lowest 50% of atoms held. In rev-vdW-DF2's tests of this slab with Cl, CO and an adatom, a finer k-mesh than the energies' moved an energy of adsorption by up to 0.01 eV (0.5%), a wider cell (where the site was the same) by 0.01 eV (0.6%), and more held layers by 0.07 eV (3.3%), where the percentages are of those energies' mean size.", "method": "Plane-wave PAW DFT. rev-vdW-DF2 made the structures and vibrations, from starts that learned potentials proposed, and r²SCAN+rVV10, optB88-vdW and RPBE are single points on those structures. optB88-vdW is close kin to rev-vdW-DF2, so their agreement shows little, and RPBE has no dispersion, so it binds large fragments too weakly. A star marks what is adsorbed. Each fragment is alone in its cell on a clean face, where a film that grows is crowded and rough. Energies are electronic, with no zero-point energy unless they say so. The slab is Ru64, with its lowest 32 atoms held, in a cell of 1.02 nm² by 25 Å, with a dipole correction. Its k-mesh is 2×2 shifted for structures and 3×3 shifted for energies, which are extrapolated from a Gaussian smearing of 0.2 eV. Each energy had a search for lower electronic states. rev-vdW-DF2's also tested for a magnet, and the other methods have spin only where it found one. Free molecules and solids were relaxed in rev-vdW-DF2 too, in cells and meshes of their own, and each method has one cutoff for them and the slab. Atoms count as bonded within 1.22 times the sum of their covalent radii plus 0.1 Å, and hollows of different stacking aren't told apart. Wavenumbers are with the slab held still, so by the reduced mass the stretch of a bond to one of its atoms is too low, by up to about half where that atom is much the lighter.", "search": "The learned potential PET-MAD relaxed 64 starts, which were made by docking it at random sites. It then tried 32 changes to the lowest. Another learned potential relaxed 96 more starts. DFT relaxed 2 of the proposed structures.", "known_errors": ["Against 9 binding energies of H, O and small molecules on Ru, Rh and Ir, derived from measurements, the mean absolute error was 0.33 eV (29% of the mean size) in rev-vdW-DF2, 0.49 (43%) in r²SCAN+rVV10, 0.33 (29%) in optB88-vdW and 0.29 (25%) in RPBE. In rev-vdW-DF2, all of them were too strong. RPBE's error is mostly that of NH₃ and two alkanes, which it binds too weakly or not at all. In rev-vdW-DF2, 7 differences between them of over 0.2 eV (0.61 on average) were 25% off, and 100% had the right sign. So rev-vdW-DF2 missed our pass mark (0.2 eV and 25%, with differences under 50% off and 85% right in sign). Trends between faces are barely tested. No measured case had a halogen, a precursor or a large ligand, or was on Mo or a compound.", "A random 75 early fragments were searched again, about three times as hard and from another seed. In rev-vdW-DF2 that found a state over 0.1 eV lower (3% of a mean formation energy) in 6 of them, by at most 0.8 eV. The larger ones among them had had about 50 to 65 starts on PET-MAD, where later ones have 112."], "first_starts_that_became_something_else_on_PET-MAD": {"CH3CC(CH3)CC*": 1}, "formation_energy_eV": {"reaction": "6 CH4(g) → CH3C(C)C(C)CH3* + 9 H2(g)", "rev-vdW-DF2": 4.16, "r²SCAN+rVV10": 4.72, "optB88-vdW": 4.3, "RPBE": 6.19, "range": "2.03 eV, 42% of their mean size (0.56 eV without RPBE)", "signs": "agree"}, "in_rev-vdW-DF2": {"bonded": "C to 3 Ru (×2); C to 1 Ru (×2)", "bonds_to_the_slab_Å": {"C1–Ru(s)": [2.02, 2.02, 2.08], "C2–Ru(s)": [2.36], "C7–Ru(s)": [2.37], "C8–Ru(s)": [2.02, 2.02, 2.08]}, "own_bonds_Å": {"C1–C2": 1.43, "C2–C3": 1.5, "C2–C7": 1.49, "C7–C8": 1.43, "C7–C9": 1.5}, "bader_charge_e": -0.92, "bader_charges_e": {"C1": -0.49, "C2": -0.05, "C3": 0.03, "C7": -0.05, "C8": -0.5, "C9": 0.03}, "work_function_eV": {"clean": 5.3, "with_it": 4.65}, "d_band_centre_of_the_bonded_atoms_when_clean_eV": -1.46, "largest_move_of_a_slab_atom_Å": 0.13, "wavenumbers_cm-1": "108 117 137 199 225 252 284 309 315 405 480 520 564 584 591 759 957 960 984 1001 1071 1208 1263 1322 1346 1354 1413 1424 1426 1433 2915 2919 2981 2983 3025 3026", "poses_and_their_eV_above_it_on_the_structures_mesh": [["C to 3 Ru (×2); C to 1 Ru (×2)", 0.0], ["C to 3 Ru (×2); C to 1 Ru (×2)", 0.2]], "structure_Å": "C1 0.00 0.00 1.32; C2 0.56 0.95 2.23; C3 -0.21 1.62 3.33; H4 0.00 1.12 4.30; H5 0.06 2.68 3.43; H6 -1.29 1.55 3.14; C7 2.05 0.95 2.23; C8 2.61 0.00 1.31; C9 2.82 1.61 3.33; H10 3.90 1.56 3.13; H11 2.62 1.11 4.29; H12 2.54 2.67 3.44; Ru(s) -1.43 -0.77 0.12; Ru(s) 1.30 -0.84 0.03; Ru(s) -0.04 1.65 0.05; Ru(s) 2.65 1.65 0.05; Ru(s) 4.04 -0.76 0.12"}, "run_times": ["a search for a fragment's poses with the learned potential PET-MAD (76 atoms): 213 s on 16 vCPUs (AMD EPYC).", "relaxations with a learned potential, and not DFT (76 atoms): 19 s on one shared H100.", "rev-vdW-DF2 relaxation of a slab, 3 runs (64 to 76 atoms): 29 to 73 s each on 16 vCPUs (AMD EPYC).", "rev-vdW-DF2 single point on a slab, with a search for lower electronic states, 3 runs (64 to 76 atoms): 18 to 319 s each on 16 vCPUs (AMD EPYC).", "r²SCAN+rVV10 single point on a slab, with a search for lower electronic states, 2 runs (64 to 76 atoms): 115 to 125 s each on 16 vCPUs (AMD EPYC).", "optB88-vdW single point on a slab, with a search for lower electronic states, 2 runs (64 to 76 atoms): 35 to 45 s each on 16 vCPUs (AMD EPYC).", "RPBE single point on a slab, with a search for lower electronic states, 2 runs (64 to 76 atoms): 31 to 48 s each on 16 vCPUs (AMD EPYC).", "rev-vdW-DF2 force constants of an adsorbate by finite differences in the DFT code, 2 runs (76 atoms): 521 to 602 s each on 16 vCPUs (AMD EPYC)."]}